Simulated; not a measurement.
{"formula": "BaMg2", "space_group": "P6_3/mmc", "property": "plasma frequency and Fermi velocity", "method": {"name": "r²SCAN", "program": "The DFT code and BoltzTraP2 26.3.1", "known_error": "In our tests on 28 metals, its plasma frequencies missed the measured ones by 13% in the median and were mostly too high, most of all in the magnets Fe and FeSn, at 1.7 and 2.6 times the measured."}, "notes": ["BoltzTraP2 interpolated the bands from 750 irreducible k-points. The sums over the Fermi surface are at 300 K, without spin–orbit coupling. The plasma frequency is Drude's, unscreened. All electrons are taken to have one mean free path λ, which isn't calculated. Correlations that make electrons heavier are left out."], "caution": "Some of these results are doubtful; see the notes after them.", "values": {"plasma_frequency_eV": 2.99, "rms_fermi_velocity_1e5_m_per_s": 3.92, "resistivity_times_mean_free_path_1e-16_ohm_m2": 23.4, "lowest_plasma_frequency_eV": null, "highest_plasma_frequency_eV": 3.39, "resistivity_times_mean_free_path_along_best_axis_1e-16_ohm_m2": 18.3, "resistivity_times_mean_free_path_along_worst_axis_1e-16_ohm_m2": null}, "structure": {"cell": {"a": 6.677, "c": 10.549}, "sites": [["Ba", "4f", "1/3", "2/3", 0.0556], ["Mg", "2a", 0, 0, 0], ["Mg", "6h", 0.8403, 0.6806, 0.25]], "relaxed_in": "r²SCAN", "starting_structure": "a measured one from the Crystallography Open Database"}, "ground_state": {"method": "r²SCAN", "program": "dft", "energy_above_hull_meV_per_atom": 0, "magnetic_order": "none"}, "notes_on_the_results": {"notes": ["The plasma frequency is 3.39 eV in the ab plane and 1.94 along c, with a root mean square of 2.99.", "The resistivity times λ is 18.3 × 10⁻¹⁶ Ω m² in the ab plane and 53.5 along c, with a harmonic mean of 23.4.", "The figures for the poorest direction aren't settled, since a plasma frequency differs by 0.32 eV between the two densest k-meshes that were used.", "The remaining notes are on the crystal's structure and ground state.", "Learned potentials relaxed some other structures of this formula and put them higher, and DFT didn't calculate them, so one may still be lower."]}, "run_times": {"this_property": ["r²SCAN single point with band energies (12 atoms, 144 k-points, bands at 24 k-points): 11 s on 4 vCPUs (AMD EPYC).", "r²SCAN single point with band energies, 8 runs (12 atoms, 144 k-points): from 8 s (bands at 56 k-points) to 44 s (bands at 320 k-points) on 16 vCPUs, summing to 3.3 min.", "BoltzTraP2, band interpolation and Boltzmann transport, 5 runs (12 atoms, 8 bands): from 2 s (24 irreducible k-points) to 7 s (750 irreducible k-points) on 4 vCPUs (Intel Xeon), summing to 18 s.", "Together these used 55 vCPU-minutes."]}}